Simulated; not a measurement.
{"formula": "Ca6Ir5Al7", "space_group": "P6_3/mcm", "property": "optical response and colour of a metal", "method": {"name": "r²SCAN", "program": "dft", "known_error": "In our tests on 21 metals, its reflectance near 633 nm missed the measured one by 4 percentage points in the median, but by 19 to 28 in copper, TiN and AuAl₂, and in an earlier test by 38 in VN."}, "notes": ["The spectrum is that of independent particles, without local fields or spin–orbit coupling. The free electrons' damping isn't calculated, but taken as 0.1 eV. The transitions between bands are smeared by 0.1 eV, and their lifetimes, which would smooth peaks and dips, are left out.", "A reflectance is a flat surface's at normal incidence, and the colour is that of its mirror reflection in daylight. They and ε are means over polarisations. The film is free-standing and has that mean ε, and the sunlight is AM1.5G. The sphere is far smaller than the wavelength, and a value for a range is a mean over photon energy. The dip is the lowest clear local minimum from 390 to 750 nm, and its place is only rough.", "The lowest plasmon is taken as the first energy at which ε₁ rises through zero with an ε₂ under 2, or under 5 if that zero is sharp. The strongest peak of energy loss can lie far higher. Over 8 eV ε₁ often grazes zero, so the plasmon can be many eV wide, and another zero could have counted. Its energy hasn't been tested against measurement."], "caution": "The crystal's structure or ground state is in some doubt; see the notes after the results.", "values": {"unscreened_plasma_energy_of_free_electrons_eV": 2.1, "polarisation_of_plasmon_and_onset": "none, as they are those of the mean ε", "lowest_plasmon_eV": 15.36, "interband_onset_eV": null, "reflectance_percent": {"450 nm": 48, "550 nm": 45, "633 nm": 49, "650 nm": 50}, "permittivity_at_633_nm": {"ε1": 0.42, "ε2": 16}, "dip_in_reflectance": {"wavelength_nm": 550, "reflectance_percent": 45}, "interband_ε2": {"0.5 eV": 75, "0.75 eV": 44, "1 eV": 28, "1.25 eV": 18, "1.5 eV": 16, "2 eV": 15, "3 eV": 13, "5 eV": 6.3}, "colour_CIELAB": {"L*": 74, "a*": 3, "b*": -1, "C*": 3}, "sunlight_absorbed_by_an_opaque_piece_percent": 46, "daylight_through_a_10_nm_film_percent": 30, "width_of_hyperbolic_range_eV": 0.0, "absorption_of_a_small_sphere_in_water_um2_per_um3": {"400 to 700 nm": 17, "700 to 1350 nm": 7.3}, "mean_interband_ε2_from_800_to_2500_nm": 33}, "structure": {"cell": {"a": 9.485, "c": 8.593}, "sites": [["Ca", "12k", 0.3282, 0, 0.0559], ["Ir", "4d", "1/3", "2/3", 0], ["Ir", "6g", 0.8235, 0, 0.25], ["Al", "2b", 0, 0, 0], ["Al", "12j", 0.1783, 0.6848, 0.25]], "relaxed_in": "r²SCAN", "starting_structure": "a guess, made by putting other elements into another crystal's structure, and relaxing or resizing it with learned potentials"}, "ground_state": {"method": "r²SCAN", "program": "dft", "energy_above_hull_meV_per_atom": 13, "magnetic_order": "none"}, "notes_on_the_results": {"notes": ["The mean ε₁ first rises through zero at 1.48 eV, but with an ε₂ of 16 that is too damped to count as a plasmon. The lowest zero that is sharp, or has little loss, is the plasmon at 15.36 eV.", "The mean ε₂ of the transitions between bands is already over 1 at 0.3 eV, the lowest energy that is looked at, so no onset is given. A clear window, in which it stays under 1 just above the plasmon, is looked for only where the plasmon lies under 5 eV.", "At 633 nm, by axis, ε is −0.80 + 17i across c and 2.9 + 13i along c. Depending on the polarisation, it reflects 52% across c and 43% along c, a contrast of 9 points.", "The absorption of a small sphere of it in water has no strong, clear peak between 0.5 and 5 eV, but rises to 72 μm² per μm³ by 5 eV. The sphere's plasmon needs ε₁ near −3.5 and a small ε₂.", "From 2.52 eV to 3.11 eV, ε₁ is negative for one polarisation and positive for another, and that is the widest of several such stretches. But to count as hyperbolic it has to be larger in size than ε₂ in both, and no such range is 0.05 eV wide. Within that stretch it comes nearest at 2.72 eV, where ε is 1.1 + 13i across c and −1.5 + 17i along c.", "The remaining notes are on the crystal's structure and ground state.", "Spin–orbit coupling takes the ground state's density of states at the Fermi level from 0.73 to 0.57 per eV per atom. So large a change may come from a sharp peak, and is then unreliable."]}, "run_times": {"this_property": ["r²SCAN single point with independent-particle optics (36 atoms, 5×5×5 k-mesh, 472 bands, k·p interpolation between the k-points): 71 s on 16 vCPUs (AMD EPYC)."]}}